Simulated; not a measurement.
{"material": "amorphous La₃₁Ti₃₀Ta₂₈W₁₁ oxide", "family": "optical oxide films and glasses", "design": {"base": "Ti", "second": "Ta", "second_percent": 28, "third": "W", "third_percent": 11, "fourth": "La", "fourth_percent": 31}, "nominal_atomic_percent": {"La": 10.02, "O": 67.69, "Ta": 9.05, "Ti": 9.69, "W": 3.55}, "method": "One cell of this glass, which learned potentials quenched from the melt and DFT then relaxed. One cell's values scatter about the glass's. Springs kept the hot anions from pairing. So fast a quench leaves more disorder than a real glass has, and the composition may really crystallise or unmix. VASP then calculated the cells in r²SCAN+rVV10 at one k-point, without spin. A cell counts as relaxed if no force is over 0.15 eV/Å. A learned potential proposes how the ions follow a strain or a field, and directions in which it slides are pinned. That can leave one cell's modulus a fifth too high. The moduli are Voigt's averages, an upper bound. Neighbours are counted within 1.32 times the cation's usual distance to its three nearest anions, and their means are over the cations. The mean bond length averages each kind of bond's median. The formation energy is from the elements' crystals and molecules, whose runs had their own cutoff and k-meshes, with no correction. The electrons' responses are plain r²SCAN's. The spectrum is of independent electrons on a finer mesh, with the empty bands raised by HSE06's shift. Tauc's line is fitted where α is 30,000 to 200,000 per cm, and no gap is given where it ends well below the cells' lowest transitions. The index is at 633 nm, from ε∞ in a finite field, with that spectrum's dispersion.", "check_against_measurements": {"summary": "Against measurements on dense films and bulk glasses of oxides and oxynitrides, this method's mean error, and its root-mean-square error in a change, were: density 1% low and 5% (45 cases); Young's modulus 18% low and 21% (29 cases); index 1% high and 3% (34 cases); dielectric constant κ 3% low and 37% (76 cases); Tauc gap 13% low and 23% (31 cases, and 1 with no value). Over amorphous materials of all sorts, they were 1% high and 2% for 50 bond lengths, and 1% high and 13% for 53 coordination numbers. No formation energy or thermal conductivity was compared.", "properties": {"density": {"bar": "met", "least_change_taken_as_resolved": "12%"}, "Young's modulus": {"bar": "missed, with an error in a change of 21% (23% among films), against a bar of 11% and 64% for predicting no change", "least_change_taken_as_resolved": "26%"}, "refractive index": {"bar": "missed, with an error in a change of 4.1% among films, against a bar of 3.5% and 19% for predicting no change", "least_change_taken_as_resolved": "7%"}, "dielectric constant κ": {"bar": "missed, with an error in a change of 37% (45% among films), against a bar of 15% and 90% for predicting no change", "least_change_taken_as_resolved": "57%"}, "Tauc gap": {"bar": "missed, with an error in a change of 23%, against a bar of 9% and 39% for predicting no change", "least_change_taken_as_resolved": "26%"}, "mean bond length": {"bar": "missed, with an error in a change of 2.7% among films, against a bar of 2% and 22% for predicting no change", "least_change_taken_as_resolved": "4%"}, "mean coordination number": {"bar": "missed, with an error in a change of 13% (15% among films), against a bar of 10% and 69% for predicting no change", "least_change_taken_as_resolved": "17%"}}}, "known_limit": "In the comparison with measurements, five of nine films with much La or Zr had a calculated κ of 1.6 to 1.8 times the measured one, though two of LaLuO₃ had a third too little. So a rise in κ that comes from adding either may not be real.", "atoms_in_the_cell": {"La": 9, "O": 68, "Ta": 9, "Ti": 10, "W": 4}, "density_g_per_cm3": 5.987, "youngs_modulus_gpa": 75.876, "mean_coordination": 6.0, "mean_bond_length_angstrom": 2.141, "formation_energy_ev_per_atom": -3.223, "bulk_modulus_gpa": 75.765, "shear_modulus_gpa": 28.459, "failures": [], "structure_from_the_learned_potential": {"cubic_cell_side_angstrom": 11.389, "positions_angstrom": {"La": [[1.616, 2.78, 6.39], [3.536, 7.014, 0.131], [5.896, 0.829, 10.807], [7.163, 1.055, 3.268], [8.564, 5.721, 9.824], [6.946, 6.091, 5.185], [2.816, 5.046, 3.213], [3.11, 9.455, 4.057], [10.539, 1.845, 9.015]], "O": [[4.044, 8.602, 2.103], [5.533, 2.908, 0.368], [7.729, 10.168, 10.918], [0.337, 3.707, 8.123], [10.594, 9.92, 0.653], [10.835, 6.417, 2.944], [5.07, 10.341, 6.607], [5.752, 3.072, 3.273], [8.762, 7.277, 0.423], [9.228, 5.261, 4.966], [0.845, 7.46, 8.083], [11.088, 3.518, 1.169], [7.919, 10.568, 4.81], [8.861, 2.257, 7.511], [7.207, 8.743, 2.318], [2.207, 2.705, 1.772], [6.931, 5.445, 0.275], [6.613, 6.686, 7.573], [10.534, 10.611, 4.632], [0.584, 0.618, 2.196], [8.127, 10.423, 7.408], [10.991, 5.575, 10.365], [10.636, 1.285, 0.002], [6.075, 8.165, 5.197], [1.534, 10.463, 8.906], [9.262, 8.107, 8.941], [4.098, 2.673, 6.834], [0.674, 4.445, 4.577], [1.254, 3.016, 10.585], [7.995, 3.269, 1.801], [9.047, 8.111, 6.062], [5.398, 10.271, 3.645], [2.584, 7.021, 4.652], [9.649, 10.974, 9.626], [3.971, 7.377, 7.146], [5.054, 6.36, 9.682], [0.708, 1.547, 4.438], [9.41, 1.803, 4.362], [6.704, 3.71, 5.948], [10.191, 5.944, 7.886], [1.943, 5.408, 7.042], [9.264, 3.572, 10.464], [5.649, 1.236, 5.445], [5.854, 7.915, 0.427], [2.728, 0.401, 6.572], [1.769, 5.724, 1.213], [8.177, 1.32, 11.362], [3.784, 8.66, 9.414], [6.247, 11.367, 1.543], [1.216, 9.363, 2.721], [0.291, 0.934, 7.212], [3.125, 2.83, 4.352], [6.134, 1.361, 8.27], [1.963, 9.181, 6.252], [1.988, 9.032, 11.368], [4.488, 10.338, 0.053], [2.051, 5.479, 9.977], [7.116, 4.126, 8.803], [3.148, 0.169, 3.059], [4.582, 5.257, 1.715], [1.912, 0.233, 0.024], [6.435, 8.918, 8.98], [4.018, 0.193, 9.039], [4.707, 4.999, 4.882], [9.395, 0.37, 2.216], [0.085, 7.087, 5.697], [7.139, 5.985, 2.747], [10.8, 9.666, 7.101]], "Ta": [[4.966, 3.148, 5.071], [3.09, 10.24, 10.13], [8.299, 9.679, 9.126], [0.725, 5.489, 8.641], [2.177, 7.263, 6.44], [7.151, 2.82, 7.58], [0.955, 10.174, 1.132], [4.521, 0.679, 7.139], [6.165, 4.162, 1.507]], "Ti": [[9.228, 11.198, 0.138], [0.78, 4.726, 0.091], [1.011, 1.894, 0.532], [9.236, 9.887, 5.985], [9.342, 2.784, 0.621], [5.518, 9.605, 1.679], [6.222, 9.887, 5.19], [1.096, 10.68, 7.228], [2.194, 1.566, 3.205], [10.426, 7.672, 7.384]], "W": [[7.277, 7.193, 1.351], [10.857, 5.781, 4.534], [5.308, 7.545, 8.432], [10.562, 0.697, 3.658]]}}, "structure_relaxed_by_dft": {"cubic_cell_side_angstrom": 11.284, "positions_angstrom": {"La": [[1.562, 2.81, 6.387], [3.479, 6.934, 0.162], [5.8, 0.832, 10.716], [7.074, 1.074, 3.253], [8.412, 5.582, 9.629], [6.975, 6.098, 5.189], [2.823, 5.044, 3.217], [3.196, 9.46, 4.129], [10.054, 2.0, 8.845]], "O": [[4.071, 8.543, 2.178], [5.444, 2.89, 0.383], [7.638, 10.03, 10.784], [0.209, 3.713, 8.076], [10.445, 9.852, 0.703], [10.561, 6.406, 2.838], [4.862, 10.317, 6.509], [5.622, 3.075, 3.286], [8.727, 7.171, 0.344], [9.165, 5.148, 4.962], [0.778, 7.425, 8.002], [11.049, 3.393, 1.251], [7.912, 10.54, 4.654], [8.733, 1.305, 6.89], [7.216, 8.614, 2.343], [2.302, 2.698, 1.706], [6.87, 5.368, 0.246], [6.602, 6.471, 7.639], [10.47, 10.632, 4.568], [0.621, 0.671, 2.165], [7.721, 10.053, 7.139], [10.828, 5.58, 10.276], [10.591, 1.265, 11.126], [6.017, 8.144, 5.303], [1.485, 10.32, 8.862], [9.076, 8.004, 8.795], [4.036, 2.684, 6.834], [0.686, 4.464, 4.436], [1.281, 3.11, 10.5], [7.876, 3.178, 1.869], [9.0, 8.046, 5.847], [5.473, 10.243, 3.726], [2.565, 7.021, 4.58], [9.437, 10.89, 9.376], [3.943, 7.256, 7.049], [4.914, 6.173, 9.634], [0.723, 1.658, 4.386], [9.326, 1.963, 4.306], [6.734, 3.741, 5.87], [10.049, 5.905, 7.764], [1.894, 5.362, 6.99], [9.185, 3.648, 10.63], [5.831, 1.365, 5.643], [5.838, 7.821, 0.437], [2.618, 0.464, 6.552], [1.706, 5.701, 1.267], [8.116, 1.318, 11.16], [3.699, 8.495, 9.331], [6.239, 11.232, 1.525], [1.247, 9.33, 2.787], [0.247, 1.012, 7.284], [3.118, 2.874, 4.36], [6.111, 1.261, 8.262], [1.919, 9.132, 6.236], [1.941, 8.92, 0.041], [4.473, 10.178, 0.055], [1.996, 5.518, 9.931], [7.976, 3.46, 8.352], [3.218, 0.241, 3.049], [4.553, 5.274, 1.716], [1.941, 0.2, 0.053], [6.261, 8.777, 8.945], [3.911, 0.234, 9.026], [4.691, 5.065, 4.941], [9.331, 0.607, 2.116], [0.095, 7.058, 5.604], [7.112, 5.864, 2.732], [10.61, 9.634, 7.058]], "Ta": [[4.948, 3.243, 5.113], [3.016, 10.079, 10.089], [8.102, 9.562, 8.945], [0.667, 5.491, 8.589], [2.121, 7.227, 6.366], [7.251, 2.304, 7.108], [0.922, 10.104, 1.196], [4.4, 0.719, 7.199], [6.107, 4.128, 1.532]], "Ti": [[9.142, 11.073, 0.013], [0.713, 4.722, 0.137], [1.044, 1.896, 0.462], [9.145, 9.856, 5.846], [9.284, 2.673, 0.763], [5.542, 9.483, 1.683], [6.251, 9.857, 5.316], [1.019, 10.659, 7.216], [2.238, 1.632, 3.162], [10.278, 7.631, 7.258]], "W": [[7.277, 7.089, 1.332], [10.727, 5.769, 4.429], [5.211, 7.364, 8.385], [10.474, 0.847, 3.609]]}}, "run_times": ["melt and quench on the learned potential PET-MAD-S 1.6 (with VASP's single points, to correct its pressure), 6 runs (99 to 102 atoms): 10,199 to 24,884 s each on 4 vCPUs (AMD EPYC).", "r²SCAN+rVV10 relaxation in VASP, 6 runs (99 to 102 atoms): 2,415 to 6,664 s each on 16 vCPUs (AMD EPYC, Intel Xeon).", "r²SCAN response to a field in VASP, 4 runs (99 to 102 atoms): 2,622 to 5,428 s each on 16 vCPUs (AMD EPYC, Intel Xeon).", "r²SCAN+rVV10 force constants in VASP, 4 runs (99 to 102 atoms): 816 to 2,669 s each on 16 vCPUs (AMD EPYC, Intel Xeon).", "r²SCAN+rVV10 elastic constants in VASP, 6 runs (99 to 102 atoms): 1,166 to 5,712 s each on 16 vCPUs (AMD EPYC, Intel Xeon).", "HSE06 levels in VASP, 4 runs (99 to 102 atoms): 395 to 686 s each on 16 vCPUs (AMD EPYC).", "r²SCAN optical spectrum in VASP, 4 runs (99 to 102 atoms): 818 to 1,493 s each on 16 vCPUs (AMD EPYC, Intel Xeon).", "a step, with no result: 4,790 s on 16 vCPUs (Intel Xeon)."]}